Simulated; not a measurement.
{"formula": "SrMgZnGa2", "space_group": "I-4m2", "property": "orbital make-up of the electronic states", "method": {"name": "r²SCAN, with Löwdin's projections of the states", "program": "our DFT code", "known_error": "In our tests on 61 crystals, our DFT code and VASP agreed within 0.05 eV on a centre and 1 point on a share nine times in ten, but another choice of orbitals often changes a share by 10 to 60% of itself, and typically moves a centre by 0.1 eV, or by 0.3 for an early metal's d and 0.7 for a metal's p."}, "notes": ["Our DFT code projects the states on free atoms' orbitals, made orthogonal by Löwdin's method, and our own script averages over energy, so counts and shares are approximate.", "A shell's centre is the mean energy of the middle 80% of its filled states, over all its element's atoms, and its marks are the means around their 10% and 90% points. Its count includes its share of the bonds, so a formally empty shell has one too.", "In our tests against measurement (in arXiv:1505.05245 and arXiv:2007.11150), r²SCAN put the d states of Zn and Cd 1.6 to 3.2 eV too high.", "Energies are from the Fermi level, and states are counted down to −17 eV. A shell may have gaps between its marks, so its centre is a mean and needn't be a level. Weight in a distant band can pull a mark far out, and the centre too.", "Densities of states are of both spins, and are converged to about 5%, except beside narrow peaks and in dips. Those at the Fermi level are averaged over about 0.1 eV, so beside a steep edge they take in its tail.", "The rest of the states lies in shells that aren't named, such as most elements' outer s, or in no orbital, as between the atoms. Most metals' empty p shells aren't projected on, so their neighbours' counts and shares take in part of that weight.", "The empty d shell of Sr is projected on for the shares, and not for the counts.", "The d shell of Sr is wide enough to take in part of the neighbours' states, so its weight at the Fermi level can be too high."], "values": {"filled_shells": {"Zn 3d": {"electrons_per_atom": 10.0, "centre_eV": -7.15, "lower_mark_eV": -7.4, "upper_mark_eV": -6.9}, "Ga 4s": {"electrons_per_atom": 1.5, "centre_eV": -6.22, "lower_mark_eV": -8.1, "upper_mark_eV": -2.2}, "Ga 4p": {"electrons_per_atom": 3.2, "centre_eV": -1.94, "lower_mark_eV": -5.4, "upper_mark_eV": -0.4}}, "states_at_the_fermi_level_per_eV_per_atom": 0.36, "mean_states_per_eV_per_atom_in_ranges_from_the_fermi_level": {"−1.5 to 0 eV": 0.52, "−0.3 to 0 eV": 0.44, "0 to 0.3 eV": 0.32, "0 to 1.5 eV": 0.25}, "shares_at_the_fermi_level_percent": {"Ga 4p": 63, "Sr 4d": 21, "Ga 4s": 4, "Zn 3d": 1, "the rest": 11}, "states_at_the_fermi_level_per_eV_per_atom_of_its_element": {"Sr 4d": 0.38, "Zn 3d": 0.011, "Ga 4s": 0.035, "Ga 4p": 0.56}}, "structure": {"cell": {"a": 4.413, "c": 11.246}, "sites": [["Sr", "2a", 0, 0, 0], ["Mg", "2c", 0, 0.5, 0.25], ["Zn", "2d", 0, 0.5, 0.75], ["Ga", "4e", 0, 0, 0.3881]], "relaxed_in": "r²SCAN", "starting_structure": "a calculated one from the Open Quantum Materials Database"}, "ground_state": {"method": "r²SCAN", "program": "our DFT code", "energy_above_hull_meV_per_atom": 24, "magnetic_order": "none"}, "notes_on_the_results": {"notes": ["Within 1.5 eV of the Fermi level the density of states, per eV and atom and averaged over about 0.1 eV, is highest (0.66) at −0.75 eV. It stays above half of that from −1.53 to +0.13 eV, which reaches beyond those 1.5 eV. Within 1.5 eV of the Fermi level it is lowest (0.18) at +1.20 eV."]}, "run_times": {"this_property": ["Our DFT code, r²SCAN single point with density of states, 2 runs (5 atoms, 9×9×9 k-mesh, 16×16×16 k-mesh for the density of states): 67 to 70 s each on 4 vCPUs (AMD EPYC).", "Of these, the runs added for the analysis of the shells (methods run: r²SCAN) used 4.5 vCPU-minutes.", "Of these, the runs added for the analysis of the Fermi level (methods run: r²SCAN) used 4.7 vCPU-minutes.", "A calculation may also rest on runs that weren't added for it."]}}